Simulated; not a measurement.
{"formula": "Hf2CN", "space_group": "R-3m", "property": "electric field gradients and quadrupole couplings", "method": {"name": "r²SCAN", "program": "dft", "known_error": "In our tests on 74 crystals, 83 quadrupole couplings of various elements lay typically 10% from the measured ones, and within 25% four times in five, though small ones can be far off."}, "notes": ["The gradients are for atoms at rest. Vzz is the tensor's principal value of largest size. A coupling is the size of eQVzz/h, for the isotope's tabulated quadrupole moment Q (Stone, IAEA, INDC(NDS)-0833, 2021).", "Spin–orbit coupling is left out, which can move the gradients at and beside Hf. In our tests it moved some heavy elements' by next to nothing, and Bi's in Bi₂Se₃ by over half."], "caution": "Some of these results are doubtful; see the notes after them.", "structure": {"cell": {"a": 3.242, "c": 15.892}, "sites": [["Hf", "6c", 0, 0, 0.2514], ["C", "3a", 0, 0, 0], ["N", "3b", 0, 0, 0.5]], "relaxed_in": "r²SCAN", "starting_structure": "a calculated one from the Materials Project"}, "values": {"sites": {"Hf": {"Vzz_1e21_V_per_m2": 1.27, "asymmetry": 0.0, "isotope": "177Hf", "quadrupole_coupling_size_MHz": 103, "highest_NQR_line_MHz": 22.1}, "C": {"Vzz_1e21_V_per_m2": 0.18, "asymmetry": 0.0}, "N": {"Vzz_1e21_V_per_m2": -0.48, "asymmetry": 0.0, "Vzz_axis": "along c", "isotope": "14N", "quadrupole_coupling_size_MHz": 0.235, "highest_NQR_line_MHz": 0.176}}}, "ground_state": {"method": "r²SCAN", "program": "dft", "energy_above_hull_meV_per_atom": 9, "magnetic_order": "none"}, "notes_on_the_results": {"notes": ["By Löwdin's projections, N's p orbital along the axis of Vzz holds 1.43 electrons, and the two across it 1.42 each on average. These counts move charge from anions to cations, so they compare only between sites with like neighbours, and to about 0.03 electron. In our tests an imbalance of under 0.2 electron followed the gradient poorly.", "At Hf and C, a coarser mesh of k-points may change the gradient by up to a quarter, or by 0.04 × 10²¹ V/m² where it is small.", "The remaining notes are on the crystal's structure and ground state.", "The crystal lies 9 meV per atom above another structure of this formula, one from our own calculations in space group I4_1/amd."]}, "run_times": {"this_property": ["r²SCAN single point with electric field gradients (4 atoms, 19,652 k-points): 12 s on 16 vCPUs (AMD EPYC).", "r²SCAN single point with electric field gradients (4 atoms, 8,788 k-points): 15 s on 4 vCPUs (AMD EPYC).", "r²SCAN single point (4 atoms, 4,000 k-points): 11 s on 4 vCPUs (AMD EPYC).", "Together these used 4.9 vCPU-minutes."]}}